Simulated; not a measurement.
{"formula": "Zr2Pd9Sn", "space_group": "P4/mmm", "property": "electric field gradients and quadrupole couplings", "method": {"name": "r²SCAN", "program": "our DFT code", "known_error": "In our tests on 74 crystals, 83 quadrupole couplings of various elements lay typically 10% from the measured ones, and within 25% four times in five, though small ones can be far off."}, "notes": ["The gradients are for atoms at rest. Vzz is the tensor's principal value of largest size. A coupling is the size of eQVzz/h, for the isotope's tabulated quadrupole moment Q (Stone, IAEA, INDC(NDS)-0833, 2021). A site's number counts its element's sites in the structure's order.", "Spin–orbit coupling is left out, which can move the gradients at and beside Sn. In our tests it moved some heavy elements' by next to nothing, and Bi's in Bi₂Se₃ by over half."], "caution": "Some of these results are doubtful; see the notes after them.", "values": {"sites": {"Zr": {"Vzz_1e21_V_per_m2": 0.24, "asymmetry": 0.0, "isotope": "91Zr", "quadrupole_coupling_size_MHz": 1.01, "highest_NQR_line_MHz": 0.303}, "Pd1": {"Vzz_1e21_V_per_m2": -8.54, "asymmetry": 0.0, "Vzz_axis": "along c", "isotope": "105Pd", "quadrupole_coupling_size_MHz": 136, "highest_NQR_line_MHz": 40.9}, "Pd2": {"Vzz_1e21_V_per_m2": -9.14, "asymmetry": 0.09, "Vzz_axis": "at right angles to c", "isotope": "105Pd", "quadrupole_coupling_size_MHz": 146, "highest_NQR_line_MHz": 43.7}, "Pd3": {"Vzz_1e21_V_per_m2": -9.78, "asymmetry": 0.0, "Vzz_axis": "along c", "isotope": "105Pd", "quadrupole_coupling_size_MHz": 156, "highest_NQR_line_MHz": 46.8}, "Pd4": {"Vzz_1e21_V_per_m2": -9.76, "asymmetry": 0.17, "Vzz_axis": "at right angles to c", "isotope": "105Pd", "quadrupole_coupling_size_MHz": 156, "highest_NQR_line_MHz": 46.5}, "Sn": {"Vzz_1e21_V_per_m2": 1.4, "asymmetry": 0.0}}}, "structure": {"cell": {"a": 3.999, "c": 11.999}, "sites": [["Zr", "2g", 0, 0, 0.3329], ["Pd", "1c", 0.5, 0.5, 0], ["Pd", "2e", 0, 0.5, 0.5], ["Pd", "2h", 0.5, 0.5, 0.3339], ["Pd", "4i", 0, 0.5, 0.1695], ["Sn", "1a", 0, 0, 0]], "relaxed_in": "r²SCAN", "starting_structure": "a calculated one from the Alexandria database"}, "ground_state": {"method": "r²SCAN", "program": "our DFT code", "energy_above_hull_meV_per_atom": 0, "magnetic_order": "none"}, "notes_on_the_results": {"notes": ["By Löwdin's projections, Pd2's d orbitals hold 9.29 electrons, and dxy + dx²−y² − (dxz + dyz)/2 − dz² is −0.06, with z along the axis of Vzz; Pd3's d orbitals hold 9.29 electrons, and dxy + dx²−y² − (dxz + dyz)/2 − dz² is −0.07, with z along the axis of Vzz; Pd4's d orbitals hold 9.33 electrons, and dxy + dx²−y² − (dxz + dyz)/2 − dz² is −0.06, with z along the axis of Vzz. These counts move charge from anions to cations, so they compare only between sites with like neighbours, and to about 0.03 electron. A positive imbalance makes Vzz more positive, but uneven p orbitals, which aren't counted, often outweigh it.", "The gradient at Pd1, Pd2, Pd3 and Pd4 is what is left of large parts that cancel. In our repeats of gradients over 0.3 × 10²¹ V/m² that passed our other checks, our DFT code's and VASP's sizes differed by over a quarter at 3 of 36 sites of Pd and 12 of 55 of Pt.", "At Zr and Sn, a coarser mesh of k-points may change the gradient by up to a quarter, or by 0.04 × 10²¹ V/m² where it is small."]}, "run_times": {"this_property": ["Our DFT code, r²SCAN single point with electric field gradients (12 atoms, 968 k-points): 12 s on 16 vCPUs (AMD EPYC).", "Our DFT code, r²SCAN single point with electric field gradients (12 atoms, 486 k-points): 30 s on 4 vCPUs (AMD EPYC).", "Our DFT code, r²SCAN single point (12 atoms, 486 k-points): 42 s on 4 vCPUs (AMD EPYC).", "Together these used 8.0 vCPU-minutes."]}}